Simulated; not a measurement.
{"property": "capture of carriers at a defect's level", "host": "α-Al₂O₃", "formula": "Al2O3", "space_group": "R-3c", "defect": "Zn on a site of Al next to Zr on a site of Al", "symbol": "Zn_Al–Zr_Al", "level": "(+2/+1)", "method": "Every value is calculated by DFT, and not measured, in our plane-wave PAW DFT code. Each is under its method's name: the screened hybrid HSE06; DD-r²SCAN, which is r²SCAN with a share of 1/ε∞ = 0.322 of unscreened exact exchange; the middle-range hybrid HISS; or plain r²SCAN, whose gap is too narrow. The cell has 190 sites, on r²SCAN's lattice, with one mean-value k-point and smooth cutoffs centred on 510 eV (HSE06 and HISS) and 540 eV (DD-r²SCAN and r²SCAN). Each charge's start came from a search of many sites, shapes and spins in r²SCAN and HSE06, on an earlier build. HSE06 relaxed those starts. To find two states that a downhill path joins, one charge's structure is then given the other charge and relaxed. Each method relaxed both states at those spins, and followed each along the line through the minima, with closed shells kept unpolarised. Lower electronic states were searched for at both minima's structures, and not at the other points. The points take a looser SCF tolerance than the default, which moved a test's energy by under 0.2 meV. Where the carrier leaves its orbital on the defect, the difference of the two curves is extended as a straight line. Levels have Kumagai and Oba's correction (Phys. Rev. B 89, 195205), and count from that method's own band edges. The ions beyond the cell are added, as a second vibration that a point charge displaces, to the relaxation energies, Huang–Rhys factors, light, barriers and cross-sections. Cross-sections follow Alkauskas, Yan and Van de Walle (Phys. Rev. B 90, 075202), on each method's anharmonic curves. All take HSE06's electron–phonon coupling with the bands within 26 meV of the edge, uncorrected for the cell's charge, and a point charge's Sommerfeld factor at HSE06's harmonic mean mass. That analysis is by our own code. There is no spin–orbit coupling, dispersion term, vibrational entropy or narrowing of the gap by vibrations.", "lab_check": {"result": "This kind missed most of the marks that were set before it was compared with measurements. Only its levels passed. The figures are HSE06's, mostly for Si, Ge and GaN, and no gate oxide or silicon nitride was checked.", "levels": "Passed in HSE06 and DD-r²SCAN, and missed in the other two. 55 of 57 were found, and missed by 0.13 eV on average (10% of the gap), and by up to 0.67. DD-r²SCAN's missed by 0.13, HISS's by 0.18 and r²SCAN's by 0.28. Differences within a host missed by 0.14 eV, which is 90% of their mean size, though those over 0.2 eV had the right sign in 93% of pairs. The only three in oxides (Ga₂O₃ and ZnO) were all about 0.4 eV too shallow (34 to 71% of their depth). HSE06's gaps of GaN and AlN are 8% too narrow, and the other hybrids' 5 to 16% too wide. Oxides' gaps may be further off.", "relaxation_energies": "Missed. 20 were too large by 0.17 eV on average (53% of the measured mean), as an offset and not a factor, and the other hybrids' were larger still. In GaN about 0.07 eV of that comes from how the measured ones are defined. Changes within a host were good to 28%, and those over 0.1 eV had the right sign in 96% of pairs. Ten phonon energies were 37% too low, largely as they leave out the ions beyond the cell.", "light": "Missed. All 16 energies were too low, by 0.45 eV on average (17%; DD-r²SCAN's missed by 12% and HISS's by 11%) and by up to 1.3 in ZnO, though changes over 0.2 eV within a host all had the right sign. Ten widths in GaN were within 11% on average, but their order was unreliable.", "cross_sections": "Missed badly. 30 of 44 got a value. The 16 that release under three times their relaxation energy were off by a median factor of 10, and by up to 10⁵. The other 14 were off by a median factor of about 6,000, and by up to 10¹⁰ or more, nearly all too low, as were all 7 at attractive centres.", "barriers": "Missed. The cross-sections' own had a value for only 11, which missed by 0.02 eV on average, or as much as their size. Of the 16 classical barriers on the curves, 8 were under 0.1 eV, and the rest were 0.12 to 2.3 eV. So a high barrier or a small cross-section here doesn't show that the real capture is slow."}, "known_error": "A random sample, of 69 levels of 25 defects, was repeated in HSE06 in a cell about twice as large, at one k-point. In gaps over 2 eV the levels moved by 0.3% of the gap on average, the relaxation energies by 1.5% of their mean and the barriers by 5% of theirs. In narrower gaps those were 1.3%, 7% and 27%, the last mostly in a few cases. Cross-sections typically moved under twofold, but at worst by over 10⁵ (in Ge). By the later, fuller set of those repeats, about one in nine distances between the minima, and one in seven Huang–Rhys factors, moved by 10% or more. Searching 26 crossings in all coordinates changed their barriers by about 20% of their mean, and lowered 5 by over 0.1 eV. In a small cell, VASP's HSE06 repeated 172 sums of the two relaxation energies to 0.3% of their mean in the wider gaps, and to 0.5% in the narrower. In one more it ended in another electronic state, and was 55% higher. A barrier that rests on an extended curve is rough. Searching 61 defects again, with three times the random moves, found a lower state at 7 of their 183 stable charges (4%).", "definitions": "Q is the mass-weighted distance along the straight line from the higher charge's minimum (x = 0) to the lower's (x = 1). A charge's relaxation energy is its energy at the other's structure above its own minimum. Its phonon energy is from the cell's curvature along Q about that minimum, and its Huang–Rhys factor counts the phonons in its relaxation. A barrier on the curves is the least classical energy at which the two states meet, with the carrier at its band's edge. Tunnelling or a crossing off the line can make a real activation energy far lower, and a repulsive centre's field adds to it. Marcus's is (released − λ)²/4λ, for the mean relaxation energy λ, where the two are within twofold. A capture is inverted if it releases more than the final charge's relaxation energy. Light's energies are vertical ones, between the level and that band's edge. They're given where they lie in the gap and both charges keep the carrier on the defect, and don't show that it glows. A width is at half height, for a Gaussian. It takes one vibration along the line for all those in the cell, and so is narrower than they would give wherever soft and stiff ones both take part. A cross-section is for direct capture by many phonons alone, into one final structure, and is the coefficient over √(3kT/m), with the density-of-states mass. It leaves out capture through excited or hydrogen-like states, other vibrations, Auger capture and light, so a real one can be far larger. The carrier is taken to be in its band, though many oxides trap holes by themselves. A host's atom between the sites, with an empty site beside it, has sometimes just swung aside by about 1 Å, with its bonds whole. A small v is a vacancy.", "notes_with_values_in_HSE06_unless_they_name_another_method": ["Some of these results are doubtful; see the notes after them."], "band_gap_eV": {"HSE06": 8.11, "DD-r²SCAN": 10.15, "HISS": 9.45, "r²SCAN": 7.15}, "level_above_valence_band_eV": {"HSE06": 0.03, "DD-r²SCAN": 0.79, "HISS": 0.26, "r²SCAN": -0.24}, "distance_between_the_minima_u½Å": {"HSE06": 1.6, "DD-r²SCAN": 2.15, "HISS": 2.02, "r²SCAN": 0.87}, "longest_move_of_an_atom_Å": {"HSE06": 0.15, "DD-r²SCAN": 0.18, "HISS": 0.18, "r²SCAN": 0.06}, "part_of_each_relaxation_energy_from_ions_beyond_the_cell_eV": 0.39, "states": [{"charge": 2, "net_spin_μB": 2, "structure_in_HSE06": "One Zr lies on a 6-fold site of Al, with 6 O at 1.98 to 2.15 Å. One Zn lies on a 6-fold site of Al, with 6 O at 1.89 to 2.34 Å. Those two atoms are 2.86 Å apart.", "relaxation_is_a_rough_one_from_an_extended_curve_in": "HSE06 and r²SCAN", "relaxation_energy_eV": {"HSE06": 0.74, "DD-r²SCAN": 0.98, "HISS": 0.92, "r²SCAN": 0.53}, "phonon_energy_meV": {"HSE06": 36, "DD-r²SCAN": 40, "HISS": 39, "r²SCAN": 40}, "Huang_Rhys_factor": {"HSE06": 13.0, "DD-r²SCAN": 18.0, "HISS": 17.0, "r²SCAN": 7.0}}, {"charge": 1, "net_spin_μB": 1, "structure_in_HSE06": "One Zr lies on a 6-fold site of Al, with 6 O at 1.96 to 2.19 Å. One Zn lies on a 6-fold site of Al, with 6 O at 1.88 to 2.42 Å. Those two atoms are 2.86 Å apart.", "relaxation_energy_eV": {"HSE06": 0.84, "DD-r²SCAN": 1.5, "HISS": 1.35, "r²SCAN": 0.6}, "phonon_energy_meV": {"HSE06": 38, "DD-r²SCAN": 47, "HISS": 45, "r²SCAN": 48}, "Huang_Rhys_factor": {"HSE06": 15.0, "DD-r²SCAN": 27.0, "HISS": 25.0, "r²SCAN": 7.8}}], "electron_capture": {"reaction": "Zn_Al–Zr_Al(+2) + e⁻ → Zn_Al–Zr_Al(+1)", "centre": "attractive", "energy_released_eV": {"HSE06": 8.08, "DD-r²SCAN": 9.36, "HISS": 9.19, "r²SCAN": 7.39}, "barrier_rests_on_an_extended_curve_in": "HSE06, DD-r²SCAN, HISS and r²SCAN", "barrier_on_the_curves_eV": {"HSE06": "over 2.5", "DD-r²SCAN": "over 2.5", "HISS": "over 2.5", "r²SCAN": "over 2.5"}, "Marcus's_barrier_eV": {"HSE06": "over 2.5", "DD-r²SCAN": "over 2.5", "HISS": "over 2.5", "r²SCAN": "over 2.5"}, "emitted_light_eV": {"HSE06": 7.24, "DD-r²SCAN": 7.86, "HISS": 7.84, "r²SCAN": 6.79}, "its_width_at_0_K_eV": {"HSE06": 0.58, "DD-r²SCAN": 0.72, "HISS": 0.7, "r²SCAN": 0.54}, "doubts_on_the_cross_section": "In HSE06 the capture releases over three times its relaxation energy, where one vibration gives far too little, and other routes usually take over. An attractive centre often captures much faster through its hydrogen-like states.", "direct_multiphonon_cross_section_at_300_K_cm²": {"HSE06": "under 1e-24", "DD-r²SCAN": "under 1e-24", "HISS": "under 1e-24", "r²SCAN": "under 1e-24"}, "in_HSE06": {"coupling_eV_per_u½Å": 0.008, "coupling_taken_at": "Zn_Al–Zr_Al(+2)", "Sommerfeld_factor_at_300_K": 20.0}}, "hole_capture": {"reaction": "Zn_Al–Zr_Al(+1) + h⁺ → Zn_Al–Zr_Al(+2)", "centre": "repulsive", "energy_released_eV": {"HSE06": 0.03, "DD-r²SCAN": 0.79, "HISS": 0.26, "r²SCAN": -0.24}, "barrier_on_the_curves_eV": {"DD-r²SCAN": 0.02}, "Marcus's_barrier_eV": {"HSE06": 0.18, "DD-r²SCAN": 0.04, "HISS": 0.17, "r²SCAN": 0.29}, "absorbed_light_that_frees_the_carrier_eV": {"HSE06": 0.87, "DD-r²SCAN": 2.29, "HISS": 1.6, "r²SCAN": 0.36}, "direct_multiphonon_cross_section_at_300_K_cm²": {"HSE06": 1.7e-21, "DD-r²SCAN": 1.7e-18, "HISS": 7.9e-21, "r²SCAN": 2.3e-24}, "its_range_among_the_hybrids_in_decades": 3.0, "in_HSE06": {"coupling_eV_per_u½Å": 0.01, "coupling_taken_at": "Zn_Al–Zr_Al(+2)", "Sommerfeld_factor_at_300_K": 0.0013, "coefficient_at_300_K_cm³_per_s": 1.4e-14, "cross_section_cm²": {"150 K": 2.4e-23, "450 K": 1.6e-20}, "its_activation_energy_near_300_K_eV": 0.15}}, "agreement_between_methods": {"the_level_lies": {"in the gap's lower half": "HSE06, DD-r²SCAN and HISS", "outside the gap": "r²SCAN"}, "the_lower_barrier_on_the_curves_is": {"the hole's": "HSE06, DD-r²SCAN, HISS and r²SCAN"}, "the_electron's_capture_is": {"inverted": "HSE06, DD-r²SCAN, HISS and r²SCAN"}, "the_hole's_capture_is": {"not inverted": "HSE06, DD-r²SCAN, HISS and r²SCAN"}, "range_of_λ_among_the_hybrids_as_percent_of_its_mean": 43}, "atoms_in_HSE06": {"orbital_that_takes_the_carrier": "By Löwdin's projections at x = 0.5 and one k-point, which can make like atoms differ, it has 19% on O1 (mostly p), 18% on O7 (mostly p), 16% on O2 (mostly p), 10% on Zn1 (mostly d) and 7% on O6 (mostly p), and 5% on the half of the atoms that is furthest from the defect.", "bonds_and_near_distances_that_change_most_Å_from_+2_to_+1": ["O6–Zn1 2.069 → 2.225", "O7–Zn1 2.070 → 2.199", "O10–Zn1 2.337 → 2.416", "O1–Al3 1.988 → 1.915", "Al2–O7 1.929 → 1.863", "O7–Al1 1.999 → 1.939"], "columns": "atom | place at x = 0, in Å from the defect's middle | move to x = 1, in Å | moments at x = 0 and 1, in μB | Bader charges likewise", "nearest_atoms": ["Zr1 | 1.19 -0.70 -0.37 | -0.04 0.03 -0.01 | 0.00 0.00 | 2.72 2.71", "Zn1 | -1.19 0.70 0.37 | -0.01 0.00 0.15 | 0.16 0.03 | 1.45 1.37", "O1 | -1.99 2.26 1.08 | 0.00 0.04 0.02 | 0.23 0.01 | -1.43 -1.61", "O2 | -2.17 -0.77 1.09 | -0.02 -0.05 0.01 | 0.19 0.01 | -1.46 -1.61", "O3 | 0.57 0.57 1.19 | 0.02 0.00 0.02 | 0.01 0.01 | -1.53 -1.53", "O4 | 2.04 -2.33 -1.10 | -0.02 0.02 0.00 | 0.00 0.00 | -1.59 -1.59", "O5 | 2.20 0.83 -1.10 | 0.01 0.00 0.00 | 0.00 0.00 | -1.59 -1.59", "O6 | -0.64 -0.58 -1.16 | 0.00 -0.04 -0.02 | 0.09 0.01 | -1.47 -1.52", "O7 | -0.49 1.96 -1.12 | 0.03 -0.01 -0.02 | 0.21 0.02 | -1.48 -1.65", "O8 | 0.48 -2.02 1.13 | 0.00 0.00 0.00 | 0.00 0.00 | -1.63 -1.63", "O9 | 2.74 -0.68 1.12 | 0.00 0.00 0.00 | 0.00 0.00 | -1.64 -1.65", "O10 | -2.84 0.64 -1.28 | 0.01 0.00 0.02 | 0.56 0.62 | -1.19 -1.14", "Al1 | -1.21 0.68 -2.49 | 0.02 0.01 0.05 | 0.01 0.01 | 2.59 2.59", "Al2 | 1.23 2.13 -1.98 | -0.03 0.00 0.01 | 0.00 0.00 | 2.59 2.59", "Al3 | -1.17 3.44 2.45 | -0.02 0.01 -0.03 | 0.00 0.00 | 2.59 2.59"]}, "curves_in_HSE06": {"columns": "x | Q in u½Å | the cell's energy in eV above its own minimum, of Zn_Al–Zr_Al(+2) | of Zn_Al–Zr_Al(+1). Brackets mark a point that the curve leaves out, as one charge's electrons are changing their state there or before it, and a dash one that wasn't obtained.", "points": ["-2.26 | -3.63 | 2.627 | –", "-1.72 | -2.75 | 1.423 | –", "-1.17 | -1.87 | 0.622 | (2.156)", "-0.61 | -0.97 | 0.158 | 1.167", "0.00 | 0.00 | 0.000 | 0.444", "0.25 | 0.40 | 0.024 | 0.248", "0.50 | 0.80 | 0.093 | 0.110", "0.75 | 1.20 | 0.199 | 0.027", "1.00 | 1.60 | (0.330) | 0.000", "1.57 | 2.51 | (0.584) | 0.139", "2.18 | 3.50 | – | 0.600", "2.80 | 4.49 | – | 1.403", "3.45 | 5.53 | – | 2.606"]}, "host_crystal": {"primitive_cell_Å": ["-4.7596 0.0000 0.0000", "2.3798 -4.1219 0.0000", "-2.3798 1.3740 4.3321"], "supercell_matrix": [[-2, -3, -1], [0, 2, -1], [3, 0, -1]], "nearest_image_Å": 12.7, "means_over_directions_in_r²SCAN": {"optical_permittivity": 3.1, "static_permittivity": 10.1, "mean_longitudinal_optical_phonon_meV": 108}, "masses_of_one_band_and_valley_in_HSE06": {"electron": {"density_of_states": 0.38, "harmonic_mean": 0.38}, "hole": {"density_of_states": 2.1, "harmonic_mean": 0.9}}}, "notes_on_the_results": {"notes_with_values_in_HSE06_unless_they_name_another_method": ["This Zn_Al–Zr_Al(+2) lies 0.10 eV above the lowest that was found at that charge, and so is metastable. The level between the two charges' lowest states is at 0.13 eV from the valence band's edge.", "In the search for starts this pair at +2 lay above its separated parts at every Fermi level, so there it isn't bound, and would last only while they can't move.", "In r²SCAN the level lies outside the gap, so one of the two charges would give up its carrier to a band."]}, "run_times": ["HSE06 relaxation and search for lower electronic states in our DFT code, 4 runs (190 atoms): 24 to 35 s each on one H100.", "HSE06 in our DFT code: both charges' relaxations, the points of both curves, and the searches for lower electronic states (190 atoms): 196 s on one H100.", "HSE06 relaxation of the perfect supercell, and band edges in the primitive cell, in our DFT code (190 atoms): 22 s on one H200.", "HSE06 electron–phonon couplings with the band edges in our DFT code (190 atoms): 142 s on one H100.", "DD-r²SCAN in our DFT code: both charges' relaxations, the points of both curves, and the searches for lower electronic states (190 atoms): 332 s on one H100.", "DD-r²SCAN relaxation of the perfect supercell, and band edges in the primitive cell, in our DFT code (190 atoms): 14 s on one H200.", "HISS in our DFT code: both charges' relaxations, the points of both curves, and the searches for lower electronic states (190 atoms): 378 s on one H100.", "HISS relaxation of the perfect supercell, and band edges in the primitive cell, in our DFT code (190 atoms): 28 s on one H200.", "r²SCAN in our DFT code: both charges' relaxations, the points of both curves, and the searches for lower electronic states (190 atoms): 1,155 s on 32 vCPUs (AMD EPYC 9755).", "r²SCAN relaxation of the perfect supercell, and band edges in the primitive cell, in our DFT code (190 atoms): 12 s on 32 vCPUs (AMD EPYC)."]}